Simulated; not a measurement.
{"formula": "BaLa2NbN4", "space_group": "Cmcm", "property": "relaxed structure and formation energy", "method": {"name": "r²SCAN", "program": "dft", "known_error": "On compounds other than oxides and halides in our tests, it missed measured formation enthalpies by 0.06 eV per atom and volumes by 1.6% on average. Its competing phases and elements may have used any of our builds. Put on one zero, their energies agreed within 0.13 meV per atom in nine of ten, but about one magnetic run in fifty ended in another state."}, "notes": ["A learned potential took the relaxation's first steps, and DFT finished it. No distortion of lower symmetry was looked for, except any that an order of spins or orbitals brings, so the crystal may be unstable against one.", "The hull is built from a list of measured and predicted phases of these elements, in the same method. Most of those were relaxed by a learned potential and then loosely by DFT, which in a few left the potential's cell as it was.", "In our tests the cohesive energies of 22 transition metals missed by 0.4 eV per atom on average, and a compound carries its elements' errors in proportion.", "The states at the Fermi level are averaged over about 0.1 eV.", "A label such as N1 counts that element's sites, in the structure's order.", "The formation energy is relative to bcc Ba, double hcp La, bcc Nb and N₂ molecules.", "Our list of phases has no other structure of this formula, so none was compared."], "structure": {"cell": {"a": 3.621, "b": 12.99, "c": 12.758}, "sites": [["Ba", "4c", 0, 0.0906, 0.25], ["La", "8f", 0, 0.371, 0.0346], ["Nb", "4c", 0, 0.8254, 0.25], ["N", "4a", 0, 0, 0], ["N", "4c", 0, 0.4035, 0.25], ["N", "8f", 0, 0.2593, 0.6286]], "relaxed_in": "r²SCAN", "before_relaxation": {"source": "a calculated one from the Alexandria database", "space_group": "Cmcm", "cell": {"a": 3.642, "b": 13.077, "c": 12.782}, "sites": [["Ba", "4c", 0, 0.0894, 0.25], ["La", "8f", 0, 0.3713, 0.035], ["Nb", "4c", 0, 0.8253, 0.25], ["N", "4a", 0, 0, 0], ["N", "4c", 0, 0.404, 0.25], ["N", "8f", 0, 0.2586, 0.6259]]}}, "values": {"formation_energy_eV_per_atom": -1.323, "energy_above_hull_meV_per_atom": 90, "cohesive_energy_eV_per_atom": 5.76, "band_gap_eV": 0.0, "states_at_fermi_level_per_eV_per_atom": 0.37, "unenhanced_sommerfeld_coefficient_mJ_per_K2_per_mol_of_atoms": 0.88, "density_g_per_cm3": 6.24, "volume_Å3_per_atom": 18.75, "magnetic_order": "none", "dimensions_of_bonding": 3, "is_polar": false, "nearest_neighbours_Å": {"Nb–N": 1.9, "La–N": 2.51, "Ba–N": 3.03}, "neighbours": {"Ba": "8 N (2 at 3.03, 4 at 3.08 and 2 at 3.40 Å) [1 more N at 4.06 Å]", "La": "6 N at 2.51 to 2.78 Å, 2 Nb at 3.34 Å and 5 La (1 at 3.47, 2 at 3.62 and 2 at 3.73 Å) [LaN₆ octahedron, uneven bonds, angles 70 to 104°]", "Nb": "4 N (2 at 1.90 and 2 at 2.08 Å) and 4 La at 3.34 Å [NbN₄ tetrahedron, angles 106 to 121°]", "N1": "4 La at 2.51 Å and 2 Ba at 3.40 Å", "N2": "2 Nb at 2.08 Å (121° apart), 2 La at 2.78 Å and 2 Ba at 3.03 Å", "N3": "1 Nb at 1.90 Å, 3 La (1 at 2.54 and 2 at 2.75 Å) and 2 Ba at 3.08 Å"}, "shortest_distances_of_other_pairs_Å": {"Ba–Nb": 3.44, "Ba–Ba": 3.62, "Nb–Nb": 3.62}, "lowest_mixture_of_other_formulas": [{"formula": "La3Nb2N6", "space_group": "I4/mmm", "share_of_atoms": 0.458, "formation_energy_eV_per_atom": -1.561, "structure_is_from": "the Materials Project"}, {"formula": "LaN", "space_group": "I4mm", "share_of_atoms": 0.25, "formation_energy_eV_per_atom": -1.531, "structure_is_from": "our own calculations"}, {"formula": "Ba2NbN3", "space_group": "C2/c", "share_of_atoms": 0.25, "formation_energy_eV_per_atom": -1.258, "structure_is_from": "the Materials Project"}, {"formula": "Ba", "share_of_atoms": 0.042}], "energy_above_that_mixture_meV_per_atom": 90}, "notes_on_the_results": {"notes": ["Through its 8 N, Ba shares faces with 2 Ba, edges with 10 La and 3 Nb, and corners with 2 Ba, 4 La and 2 Nb. Through its 6 N, La shares edges with 5 Ba, 5 La and 2 Nb, and corners with 2 Ba, 3 La (La–N–La 163 to 180°) and 1 Nb. Through its 4 N, Nb shares edges with 3 Ba and 4 La, and corners with 2 Ba, 2 La and 2 Nb (Nb–N–Nb 121°).", "The LaN in the mixture lies 12 meV per atom below a measured form, which is in space group Fm-3m (COD 1537959).", "No lower state came from starting with parallel spins."]}, "run_times": {"relaxation_and_ground_state": ["The learned potential PET-MAD, first guess at the structure, which DFT may not use (16 atoms): 16 s on 4 vCPUs (AMD EPYC).", "r²SCAN single point, 2 runs (16 atoms): 22 s (180 k-points, light settings) and 28 s (40 k-points, spin-polarised) on 4 vCPUs (AMD EPYC).", "r²SCAN single point, 3 runs (16 atoms): from 10 s to 23 s (both of those: 180 k-points, spin-polarised, light settings) on 16 vCPUs, summing to 44 s.", "r²SCAN relaxation (16 atoms, 180 k-points, 7 steps): 23 s on 16 vCPUs (Intel Xeon).", "r²SCAN single point with band energies (16 atoms, 225 k-points, bands at 153 k-points): 20 s on 16 vCPUs (AMD EPYC).", "Together these used 28 vCPU-minutes."]}}